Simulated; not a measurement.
{"material": "amorphous SiO₂/largely crystalline HfO₂ with an oxide layer of 50% Dy and 50% Ti", "family": "dipole layers between amorphous silica and largely crystalline hafnia", "design": {"dopant": "Dy", "codopant": "Ti", "share": 50}, "added_cations_1e14_per_cm2": {"Dy": 3.63, "Ti": 3.63}, "method": "Learned potentials made this structure. NEP89 quenched the two films, and PET-MAD relaxed them, and then, with every mass set to 25 u, melted the middle of the stack at 5000 K, held it at 3200 K for 4.5 ps, cooled it to 1400 K in 9 ps and then to 100 K, and relaxed it. r²SCAN in our DFT code at 500 eV (PAW, Γ point, dipole correction) then relaxed it for up to 12 steps, towards 0.12 eV/Å. Atoms tagged 0 stayed where the potentials put them, and those tagged 2 moved as one body. The undoped stacks' and crystalline oxides' values were calculated beforehand in our DFT code, with the same PAW files. A threshold shift is the vacuum step of a blank, which is the same stack with a layer of HfO₂, less this stack's. The learned potential is poor for open 4f shells, so it melted Y in place of Dy, and only the DFT relaxation tells the two apart. There Dy is trivalent, with its 4f electrons held in the core, so their levels are left out of the gap.", "check_against_measurements": "This method missed its check: for six elements, differences between mean shifts were 0.32 V off, where 0.25 was allowed and predicting no change gives 0.44. That supports a large change's direction, and not its size. The other quantities are unchecked. Measured with Dy alone, in other stacks: about −0.25 V from a 1 nm cap, of which an unknown share reached the interface (Van Elshocht et al., Journal of Vacuum Science and Technology B 27, 209, 2009). Measured with Ti alone, in other stacks: about +0.25 V for 1 nm of its oxide (Maeng et al., Applied Physics Letters 96, 082905, 2010).", "limits": "There is no silicon channel, gate metal or fixed charge, and the layer was put at the interface by hand. The potentials have no explicit long-range electrostatics. PET-MAD's energies favour large dipoles more than r²SCAN's do, so it probably exaggerates differences between layers. The slab's free faces can set its gap. The melt's height is fixed by an assumed volume for each oxide, which the added thickness mostly repeats.", "note": "This is one small glass. Its step scatters from glass to glass by 0.6 to 1.2 V, depending on the layer, so only the mean of many is a prediction. A state's shares are as our DFT code divides it among the atoms, and another division would give other shares.", "caution": "Some of these results are doubtful; see the notes after them.", "zero_of_the_shifts": "The blank only adds HfO₂ to HfO₂, which should shift nothing, yet its vacuum step lies 0.26 ± 0.05 V from that of the stack with no layer, for an unknown cause. So the zero of these shifts is unsure by about that much, and those from the blank were mostly more negative than the measured ones. This layer's mean shift is negative from the blank and positive from the stack with no layer, so the calculation doesn't show which way it moves a threshold.", "threshold_shift_of_all_cells_V": {"mean": -0.219, "standard_error": 0.068, "cells": 127, "mean_from_the_stack_with_no_layer": 0.053}, "r2SCAN": {"vacuum_step_hafnia_less_silica_eV": -1.147, "slab_gap_eV": 3.391, "highest_filled_state_shares": {"O": 0.95, "Si": 0.03, "Hf": 0.0, "Dy": 0.01, "Ti": 0.01}, "lowest_empty_state_shares": {"O": 0.2, "Si": 0.0, "Hf": 0.05, "Dy": 0.0, "Ti": 0.74}, "threshold_shift_V": -0.083, "largest_force_left_eV_per_angstrom": 0.075, "dopants": {"Dy": {"effective_coordination_number": 5.51, "oxygen_bond_angstrom": 2.294, "share_of_its_oxygens_on_Si": 0.38, "share_of_its_oxygens_on_Hf": 0.62}, "Ti": {"effective_coordination_number": 4.49, "oxygen_bond_angstrom": 1.866, "share_of_its_oxygens_on_Si": 0.37, "share_of_its_oxygens_on_Hf": 0.68}}, "Si_O_Si_bridges": 41, "oxygens_on_one_Si": 14, "O_O_bonds": 0}, "structure_from_the_learned_potentials": {"cell_angstrom": [10.5, 10.5, 29.0], "elements": "O Si O O Si Si O O O O O Si O Si O Si O O Si O O O O Si Si O Si O Si O Si O O O Si Si O O Si O O O Si O Si O Si Si Si O O O Si Si O O O Si O O O O O O O Si O O O O O O O O O Hf Hf O O O O O O O O Hf O O O O O O O Hf O O O O O O Hf Hf O O O O Hf O Hf Hf O O O Hf Hf O O O O Hf O O O Hf O Hf O O O Hf Hf Hf O Hf O Hf O Hf Hf Hf Hf O O Hf Dy Ti Ti O Ti O O O Dy O O O O Dy Dy O O O O O O Ti", "tags": "1000001100100110001011011011110010101011100100010011000011100010000010102122111222221221122212122111122111111221111212211121222222222211112211111111111111111111111111", "positions_angstrom": [[8.364, 9.459, 9.578], [5.124, 1.172, 6.173], [5.323, 3.706, 8.511], [8.865, 1.651, 5.876], [7.66, 2.62, 6.395], [10.136, 1.412, 6.846], [6.617, 0.49, 14.494], [3.89, 0.437, 10.234], [8.237, 4.099, 6.142], [4.528, 6.225, 8.517], [0.248, 3.601, 13.584], [8.641, 9.618, 8.003], [7.549, 8.554, 5.151], [0.936, 2.866, 16.76], [2.935, 3.348, 12.269], [0.167, 6.698, 8.537], [8.772, 8.165, 7.301], [3.753, 8.69, 8.978], [2.911, 10.014, 9.359], [9.89, 0.076, 7.724], [1.615, 2.851, 9.866], [1.752, 1.519, 17.13], [0.75, 8.021, 7.741], [9.63, 3.496, 14.709], [0.65, 0.043, 11.323], [2.434, 0.303, 8.037], [7.207, 8.799, 10.546], [7.963, 8.021, 11.704], [2.328, 3.902, 10.869], [3.476, 4.539, 9.996], [5.025, 7.752, 8.561], [9.002, 6.321, 5.332], [6.07, 1.826, 10.253], [10.246, 2.674, 7.874], [7.183, 1.829, 15.145], [6.013, 2.256, 8.708], [10.342, 9.471, 12.247], [3.163, 4.462, 7.114], [0.033, 2.599, 9.562], [1.293, 5.023, 11.42], [6.23, 9.912, 11.201], [3.552, 1.296, 5.793], [1.809, 5.321, 6.811], [1.668, 0.625, 12.512], [9.44, 5.14, 6.361], [1.423, 5.681, 8.364], [2.34, 0.419, 6.427], [10.227, 5.26, 10.983], [8.935, 7.883, 5.692], [7.305, 10.165, 7.278], [1.583, 9.735, 10.246], [3.392, 1.913, 14.791], [4.047, 4.688, 8.506], [1.264, 8.144, 6.192], [5.156, 1.198, 7.811], [0.493, 4.634, 6.091], [6.236, 7.876, 9.622], [5.257, 0.67, 11.069], [9.758, 3.911, 10.184], [9.471, 5.82, 7.838], [0.996, 1.225, 6.021], [10.416, 8.448, 5.288], [9.403, 5.731, 12.259], [2.024, 6.709, 5.945], [6.22, 2.295, 5.683], [6.49, 9.203, 6.23], [7.465, 2.416, 7.999], [5.609, 8.139, 7.086], [10.26, 6.688, 10.097], [2.268, 9.375, 5.904], [10.314, 1.21, 10.45], [5.518, 10.246, 5.495], [4.431, 5.062, 23.799], [5.637, 5.061, 20.224], [6.916, 10.311, 22.031], [8.391, 3.311, 23.418], [9.543, 6.816, 19.677], [5.702, 6.459, 18.183], [0.392, 3.487, 18.197], [1.666, 3.308, 22.032], [4.434, 8.56, 23.796], [6.913, 3.312, 22.036], [9.638, 3.32, 21.831], [4.434, 1.561, 23.796], [0.346, 5.09, 20.194], [5.801, 5.062, 22.326], [4.391, 10.313, 21.839], [8.293, 5.092, 20.02], [5.654, 1.668, 20.148], [1.666, 6.808, 22.035], [1.991, 1.556, 23.846], [9.686, 1.563, 23.784], [3.0, 9.247, 14.831], [0.552, 5.058, 22.318], [10.103, 10.415, 18.175], [7.245, 8.562, 23.847], [1.99, 5.056, 23.848], [0.328, 1.576, 20.212], [9.571, 5.038, 15.366], [3.12, 1.562, 19.805], [1.562, 0.644, 18.879], [0.556, 8.557, 22.315], [4.387, 6.813, 21.84], [0.189, 6.507, 17.992], [0.044, 8.595, 20.196], [8.064, 8.206, 19.702], [6.805, 1.798, 18.255], [8.311, 1.598, 19.748], [6.831, 8.22, 17.938], [0.556, 1.557, 22.314], [7.246, 1.56, 23.846], [3.092, 3.751, 18.091], [5.278, 8.527, 19.955], [8.942, 10.078, 19.844], [4.209, 3.327, 19.729], [1.991, 8.559, 23.846], [8.173, 2.848, 14.352], [6.915, 6.811, 22.036], [1.668, 10.309, 22.029], [9.641, 6.828, 16.209], [7.148, 10.194, 18.633], [8.506, 8.654, 16.693], [9.684, 5.063, 23.792], [9.468, 3.282, 19.693], [9.686, 8.56, 23.787], [8.392, 6.809, 23.419], [4.386, 3.316, 21.841], [9.639, 6.812, 21.83], [7.244, 5.061, 23.849], [3.136, 3.307, 23.425], [8.392, 10.31, 23.416], [5.803, 1.56, 22.324], [9.642, 10.312, 21.83], [3.138, 10.307, 23.422], [2.824, 9.65, 18.88], [1.718, 5.158, 18.64], [1.126, 7.334, 15.588], [4.363, 6.651, 19.709], [3.138, 6.807, 23.425], [5.804, 8.562, 22.324], [4.524, 10.452, 19.527], [4.977, 0.825, 17.728], [2.967, 6.741, 18.228], [1.14, 8.903, 14.173], [3.446, 7.471, 16.203], [9.547, 7.597, 12.557], [7.012, 5.002, 18.679], [3.601, 5.632, 15.092], [3.072, 1.712, 13.06], [1.715, 4.081, 16.027], [4.698, 1.095, 12.525], [8.11, 6.411, 17.742], [4.778, 0.137, 15.583], [5.946, 2.596, 15.845], [9.328, 7.716, 14.308], [5.637, 3.582, 18.256], [3.054, 5.072, 20.184], [1.491, 5.35, 14.032], [4.043, 3.708, 16.124], [10.154, 2.455, 15.879], [7.963, 1.208, 16.524], [5.324, 8.694, 16.644], [1.046, 7.313, 12.956], [8.074, 3.519, 18.133], [10.462, 10.124, 15.289], [9.265, 10.331, 16.528]]}, "structure_after_r2SCAN": {"cell_angstrom": [10.5, 10.5, 29.0], "elements": "O Si O O Si Si O O O O O Si O Si O Si O O Si O O O O Si Si O Si O Si O Si O O O Si Si O O Si O O O Si O Si O Si Si Si O O O Si Si O O O Si O O O O O O O Si O O O O O O O O O Hf Hf O O O O O O O O Hf O O O O O O O Hf O O O O O O Hf Hf O O O O Hf O Hf Hf O O O Hf Hf O O O O Hf O O O Hf O Hf O O O Hf Hf Hf O Hf O Hf O Hf Hf Hf Hf O O Hf Dy Ti Ti O Ti O O O Dy O O O O Dy Dy O O O O O O Ti", "tags": "1000001100100110001011011011110010101011100100010011000011100010000010102122111222221221122212122111122111111221111212211121222222222211112211111111111111111111111111", "positions_angstrom": [[8.336, 9.487, 9.576], [5.124, 1.172, 6.173], [5.323, 3.706, 8.511], [8.865, 1.651, 5.876], [7.66, 2.62, 6.395], [10.136, 1.412, 6.846], [6.67, 0.644, 14.18], [3.844, 0.467, 10.231], [8.237, 4.099, 6.142], [4.528, 6.225, 8.517], [0.199, 3.741, 13.347], [8.641, 9.618, 8.003], [7.549, 8.554, 5.151], [0.822, 3.056, 16.536], [2.872, 3.443, 12.257], [0.167, 6.698, 8.537], [8.772, 8.165, 7.301], [3.753, 8.69, 8.978], [2.9, 10.009, 9.353], [9.89, 0.076, 7.724], [1.575, 2.886, 9.875], [1.591, 1.71, 16.979], [0.75, 8.021, 7.741], [9.57, 3.684, 14.462], [0.573, 0.087, 11.219], [2.434, 0.303, 8.037], [7.158, 8.841, 10.525], [7.862, 8.028, 11.684], [2.288, 3.964, 10.841], [3.478, 4.539, 9.99], [5.025, 7.752, 8.561], [9.002, 6.321, 5.332], [6.035, 1.854, 10.265], [10.246, 2.674, 7.874], [7.152, 1.998, 14.854], [6.013, 2.256, 8.708], [10.2, 9.552, 12.092], [3.163, 4.462, 7.114], [-0.002, 2.647, 9.541], [1.273, 5.129, 11.321], [6.165, 9.942, 11.17], [3.552, 1.296, 5.793], [1.809, 5.321, 6.811], [1.561, 0.649, 12.437], [9.44, 5.14, 6.361], [1.423, 5.681, 8.364], [2.34, 0.419, 6.427], [10.18, 5.304, 10.962], [8.935, 7.883, 5.692], [7.305, 10.165, 7.278], [1.544, 9.752, 10.202], [3.253, 1.996, 14.692], [4.047, 4.688, 8.506], [1.264, 8.144, 6.192], [5.156, 1.198, 7.811], [0.493, 4.634, 6.091], [6.227, 7.886, 9.611], [5.201, 0.708, 11.076], [9.724, 3.96, 10.154], [9.471, 5.82, 7.838], [0.996, 1.225, 6.021], [10.416, 8.448, 5.288], [9.356, 5.802, 12.22], [2.024, 6.709, 5.945], [6.22, 2.295, 5.683], [6.49, 9.203, 6.23], [7.465, 2.416, 7.999], [5.609, 8.139, 7.086], [10.21, 6.739, 10.074], [2.268, 9.375, 5.904], [10.243, 1.25, 10.374], [5.518, 10.246, 5.495], [4.282, 5.34, 23.502], [5.5, 5.312, 19.913], [6.766, 10.589, 21.734], [8.241, 3.589, 23.121], [9.42, 7.088, 19.41], [5.577, 6.728, 17.883], [0.229, 3.793, 17.893], [1.516, 3.586, 21.735], [4.284, 8.838, 23.498], [6.763, 3.59, 21.738], [9.488, 3.598, 21.534], [4.284, 1.839, 23.498], [0.203, 5.358, 19.914], [5.651, 5.34, 22.028], [4.241, 10.591, 21.541], [8.152, 5.354, 19.722], [5.526, 1.955, 19.83], [1.516, 7.086, 21.737], [1.842, 1.834, 23.548], [9.536, 1.841, 23.487], [2.992, 9.378, 14.578], [0.403, 5.336, 22.02], [9.966, 10.659, 17.926], [7.096, 8.84, 23.549], [1.841, 5.334, 23.55], [0.189, 1.854, 19.92], [9.537, 5.214, 15.141], [2.996, 1.774, 19.528], [1.432, 0.787, 18.687], [0.406, 8.835, 22.018], [4.238, 7.091, 21.543], [0.093, 6.79, 17.756], [-0.074, 8.885, 19.902], [7.94, 8.46, 19.429], [6.659, 2.048, 17.912], [8.174, 1.86, 19.42], [6.749, 8.464, 17.655], [0.406, 1.835, 22.017], [7.097, 1.838, 23.548], [2.91, 3.959, 17.852], [5.171, 8.773, 19.688], [8.774, 10.356, 19.567], [4.066, 3.562, 19.444], [1.842, 8.837, 23.549], [8.106, 3.065, 14.086], [6.765, 7.089, 21.739], [1.519, 10.586, 21.732], [9.574, 7.008, 15.986], [6.967, 10.44, 18.38], [8.449, 8.88, 16.457], [9.535, 5.341, 23.494], [9.325, 3.538, 19.391], [9.536, 8.837, 23.489], [8.242, 7.087, 23.122], [4.236, 3.594, 21.543], [9.489, 7.09, 21.533], [7.094, 5.339, 23.552], [2.987, 3.585, 23.127], [8.242, 10.587, 23.119], [5.653, 1.838, 22.027], [9.492, 10.59, 21.533], [2.988, 10.585, 23.125], [2.756, 9.835, 18.619], [1.602, 5.418, 18.389], [1.119, 7.451, 15.363], [4.236, 6.92, 19.415], [2.988, 7.085, 23.127], [5.654, 8.839, 22.026], [4.431, 10.697, 19.218], [4.848, 1.053, 17.398], [2.86, 6.974, 17.934], [1.116, 9.033, 13.983], [3.47, 7.62, 15.931], [9.516, 7.687, 12.415], [6.872, 5.255, 18.387], [3.565, 5.748, 14.878], [2.938, 1.779, 12.989], [1.648, 4.193, 15.739], [4.594, 1.125, 12.525], [8.001, 6.635, 17.451], [4.78, 0.302, 15.25], [5.874, 2.703, 15.554], [9.318, 7.911, 14.151], [5.456, 3.838, 17.907], [2.926, 5.342, 19.915], [1.473, 5.503, 13.857], [3.951, 3.841, 15.928], [10.055, 2.626, 15.637], [7.89, 1.403, 16.264], [5.303, 8.918, 16.322], [1.005, 7.451, 12.746], [7.916, 3.777, 17.833], [10.473, 10.289, 15.075], [9.219, 10.54, 16.253]]}, "notes_on_the_results": {"known_limit": "Where our DFT code holds a lanthanide's 4f shell in the core, it uses pslibrary's PAW files with an added f projector. That projector was set by agreement with VASP, so a repeat in VASP isn't wholly independent. "}, "run_times": ["melt and quench of 2 cells with the learned potential PET-MAD, 64 runs (166 atoms): 2,446 to 5,198 s each on 4 vCPUs (AMD EPYC, Intel Xeon).", "r²SCAN relaxation in our DFT code, 127 runs (166 atoms): 114 to 1,018 s each on 16 vCPUs (AMD EPYC, Intel Xeon).", "HSE06 single point in our DFT code, 4 runs (166 atoms): 541 to 1,932 s each on 16 vCPUs (AMD EPYC, Intel Xeon)."]}